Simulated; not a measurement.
{"formula": "Na4CuAgP2", "space_group": "C2/m", "property": "orbital make-up of the electronic states", "method": {"name": "r²SCAN, with Löwdin's projections of the states", "program": "our DFT code", "known_error": "In our tests on 61 crystals, our DFT code and VASP agreed within 0.05 eV on a centre and 1 point on a share nine times in ten, but another choice of orbitals often changes a share by 10 to 60% of itself, and typically moves a centre by 0.1 eV, or by 0.3 for an early metal's d and 0.7 for a metal's p."}, "notes": ["Our DFT code projects the states on free atoms' orbitals, made orthogonal by Löwdin's method, and our own script averages over energy, so counts and shares are approximate.", "A shell's centre is the mean energy of the middle 80% of its filled states, over all its element's atoms, and its marks are the means around their 10% and 90% points. Its count includes its share of the bonds, so a formally empty shell has one too.", "Energies are from the valence-band top, and states are counted down to −12 eV, or −17 for P 3p. A shell may have gaps between its marks, so its centre is a mean and needn't be a level. Weight in a distant band can pull a mark far out, and the centre too.", "The shares of the highest filled and the lowest empty state are means over any states that are degenerate with them. Those within 0.3 eV can differ, since a flatter band nearby can outweigh that state."], "caution": "Some of these results are doubtful; see the notes after them.", "values": {"filled_shells": {"Cu 3d": {"electrons_per_atom": 9.8, "centre_eV": -2.42, "lower_mark_eV": -3.4, "upper_mark_eV": -1.4}, "Ag 4d": {"electrons_per_atom": 9.8, "centre_eV": -4.75, "lower_mark_eV": -5.2, "upper_mark_eV": -3.5}, "P 3p": {"electrons_per_atom": 4.5, "centre_eV": -1.83, "lower_mark_eV": -4.1, "upper_mark_eV": -0.5}}, "shares_within_0.3_eV_of_the_valence_band_top_percent": {"P 3p": 60, "Cu 3d": 21, "Ag 4d": 7, "the rest": 12}, "shares_within_0.3_eV_of_the_conduction_band_bottom_percent": {"P 3p": 7, "Cu 3d": 1, "the rest": 93}, "shares_of_the_highest_filled_state_percent": {"P 3p": 81, "Cu 3d": 12, "Ag 4d": 4, "the rest": 4}, "shares_of_the_lowest_empty_state_percent": {"P 3p": 4, "the rest": 96}}, "structure": {"cell": {"a": 7.048, "b": 8.631, "c": 5.367, "beta": 92.27}, "sites": [["Na", "8j", 0.1411, 0.3256, 0.2477], ["Cu", "2a", 0, 0, 0], ["Ag", "2c", 0, 0, 0.5], ["P", "4i", 0.2695, 0, 0.2313]], "relaxed_in": "r²SCAN", "starting_structure": "a calculated one from the Open Quantum Materials Database"}, "ground_state": {"method": "r²SCAN", "program": "our DFT code", "energy_above_hull_meV_per_atom": 0, "magnetic_order": "none"}, "repeats": [{"of": "the analysis of the shells", "report": ["Our own script projected VASP's r²SCAN states of our DFT code's structure on free atoms' orbitals, made orthogonal by Löwdin's method, so counts and shares are approximate.", "Filled states per atom, of the shells that this analysis covers, with their centre, and in brackets their mean energies around the 10% and the 90% mark: Cu 3d, 9.8 electrons at −2.42 eV (−3.40 to −1.38); Ag 4d, 9.8 electrons at −4.74 eV (−5.23 to −3.54); P 3p, 4.6 electrons at −1.82 eV (−4.13 to −0.52).", "Energies are from the valence-band top, and states are counted down to −12 eV, or −17 for P 3p. A shell may have gaps between its marks, and a little weight in a distant band can pull either one far out."]}, {"of": "the analysis of the band edges", "report": ["Our own script projected VASP's r²SCAN states of our DFT code's structure on free atoms' orbitals, made orthogonal by Löwdin's method, so counts and shares are approximate.", "States within 0.3 eV of the valence-band top: 61% P 3p, 20% Cu 3d, 7% Ag 4d and 12% in other orbitals. The highest filled state itself is 81% P 3p, 12% Cu 3d, 4% Ag 4d and 4% in other orbitals.", "States within 0.3 eV of the conduction-band bottom: 7% P 3p, 1% Cu 3d and 93% in other orbitals. The lowest empty state itself is 3% P 3p and 97% in other orbitals.", "The analysis covers only Cu 3d, Ag 4d and P 3p, so any other shell, such as the s of Na, Cu and Ag, counts among the other orbitals, however large its part."]}], "notes_on_the_results": {"notes": ["The rest of the states lies in shells that aren't named, such as most elements' outer s, or in no orbital, as between the atoms. At the conduction-band bottom it is so large that the named shells are a poor description. Most metals' empty p shells aren't projected on, so their neighbours' counts and shares take in part of that weight.", "The remaining notes are on the crystal's structure and ground state.", "At its size, the gap in r²SCAN is typically 20 to 40% too narrow, by our tests, and can be under half the real one."]}, "run_times": {"this_property": ["Our DFT code, r²SCAN single point with density of states (8 atoms, 6×6×6 k-mesh, 1,100-point k-mesh for the density of states): 30 s on 16 vCPUs (Intel Xeon)."]}}